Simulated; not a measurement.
{"formula": "WMnFe", "space_group": "Imma", "property": "magnetic ground state among collinear orders", "method": {"name": "r²SCAN", "program": "dft", "known_error": "On metals of V to Ni other than oxides and halides in our tests, it told rightly whether a magnet has a net moment or is an antiferromagnet in 82 of 96, made strong magnets' net moments 14% too large on average, and gave moments to 13 of 22 that have no magnetic order. Its competing phases and elements may have used any of our builds. Put on one zero, their energies agreed within 0.13 meV per atom in nine of ten, but about one magnetic run in fifty ended in another state."}, "notes": ["The moments are spins alone, and a site's is that within a sphere whose radius is about 0.4 of its atom's shortest bond.", "The values with spin–orbit coupling rest on a further run, with no atom moved and the spins started along c. All the others leave it out.", "r²SCAN puts the magnetic metals Cr, Fe and Co too low in energy beside many of their compounds, so one that has been made can seem unstable, most of all where that element is among its competing phases.", "Plain r²SCAN's moments in the antiferromagnetic metals that we tested were about right where the measured ones are large, but 1 to 2 μB too high where those are about 2 μB or less. Plain r²SCAN also gives moments, small or large, to many metals that have no magnetic order."], "caution": "Some of these results are doubtful; see the notes after them.", "structure": {"cell": {"a": 4.798, "b": 4.728, "c": 6.767}, "sites": [["W", "4e", 0, 0.25, 0.6244], ["Mn", "4c", 0.25, 0.25, 0.25], ["Fe", "4a", 0, 0, 0]], "relaxed_in": "r²SCAN", "starting_structure": "a calculated one from the Alexandria database"}, "values": {"magnetic_order": "antiferromagnetic", "kind_of_order_is_decided_in_this_method": true, "net_moment_μB_per_formula_unit": 0.0, "site_moments_μB": {"W": [0.05, -0.05], "Mn": [2.56, -2.56, 2.24, -2.24], "Fe": [2.14, -2.14]}, "with_spin_orbit": {"sizes_of_spin_moments_μB": {"Mn": {"from": 2.23, "to": 2.56}, "Fe": 2.12}}, "without_it_on_the_same_k_points": {"sizes_of_spin_moments_μB": {"Mn": {"from": 2.23, "to": 2.57}, "Fe": 2.12}}, "list_of_orders": [{"order": "the ground state's order (spins opposed in none of the Fe–Fe pairs at 2.36 Å, 1/4 of the Fe–Mn pairs at 2.39 Å and half of the Mn–Mn pairs at 4.11 Å)", "energy_meV_per_magnetic_atom": -34}, {"order": "spins opposed in none of the Fe–Fe pairs at 2.36 Å, half of the Fe–Mn pairs at 2.39 Å and all of the Mn–Mn pairs at 4.11 Å (1.6 μB on Fe)", "energy_meV_per_magnetic_atom": -7.0}, {"order": "parallel spins", "energy_meV_per_magnetic_atom": 0}, {"order": "spins opposed in all of the Fe–Fe pairs at 2.36 Å, half of the Fe–Mn pairs at 2.39 Å and all of the Mn–Mn pairs at 4.11 Å", "energy_meV_per_magnetic_atom": 24}, {"order": "Fe opposed to Mn (spins opposed in none of the Fe–Fe pairs at 2.36 Å, all of the Fe–Mn pairs at 2.39 Å and none of the Mn–Mn pairs at 4.11 Å)", "energy_meV_per_magnetic_atom": 49}]}, "ground_state": {"method": "r²SCAN", "program": "dft", "energy_above_hull_meV_per_atom": 142}, "notes_on_the_results": {"notes": ["By their coarse meshes of k-points, the list's energies can be several meV off.", "Spins are parallel out to 2.36 Å, and opposed in 1/4 of the Fe–Mn pairs at 2.39 Å and in half of the Mn–Mn pairs at 2.40 Å. The spins form (101) layers 2.0 Å apart, two up and two down.", "This is the lowest state found from 18 collinear starts. The list's distances and energies, per Mn or Fe atom, are from rougher runs with fewer k-points, on the structure relaxed from parallel spins. With the two compared states relaxed and with the full k-points, this state lies 46 meV per Mn or Fe atom below parallel spins. The list leaves out further states, from +28 up.", "By our own fit to the orders' energies, the couplings compete. So a non-collinear order, which this search leaves out, may be lower.", "In its magnetic order, a distortion strains the crystal by up to 0.4% and shifts atoms by up to 0.06 Å, which is averaged out in the structure that is given."]}}